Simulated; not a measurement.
{"pair": "Ga–Ru", "atomic_numbers": [31, 44], "series": ["Short-range repulsion between Ga and another atom", "Short-range repulsion between Ru and another atom"], "about": "The energy of two neutral atoms as they're pushed together, over that of the separate atoms in the same method. It sets how an ion scatters and slows in plasma etching, sputtering and implantation. Each value is that of the lowest electronic state found with the nuclei at rest. A real collision can be too fast to stay in that state, and can eject electrons, and in a solid the neighbours change the last few eV.", "method": "All-electron calculations in PySCF, spin-unrestricted, with scalar relativity (spin-free X2C), Gaussian nuclei, density fitting and no spin–orbit coupling. The basis is Dyall's uncontracted all-electron triple-zeta one, to which we added even-tempered diffuse functions, and d and f functions in its gaps. It has no counterpoise correction. Of the functionals, r²SCAN is the main one, and only ωB97M-V has a term for dispersion.", "search": "At each distance r²SCAN searched the spins and the numbers of filled σ, π, δ and φ orbitals, in the like double-zeta basis, with real orbitals and the symmetry C2v. It moved one electron at a time, tried the neighbouring distances' configurations and orbitals, and tried opposite spins on the two atoms. The other methods ranked up to twelve of its configurations within 2 eV of its lowest, in that basis. Its own lowest few and each of theirs were then run in the triple-zeta basis, where each method gives its lowest. They all start from r²SCAN's orbitals, so they can miss a state that it puts higher or lacks, as where Hartree–Fock would part the two spins further, or slide into another of the same symmetry. No solution's stability was tested, so one may be a saddle point, and too high. For each free atom, up to eight within 2 eV were run in every method. A d-block atom was also run from every high-spin filling of its s and d orbitals, and of their hybrids. Under about 100 eV, Hartree–Fock then made a like search of its own for the pair, and gives the lower of its two results. MP2 and CCSD(T) weren't run on that search's states.", "correlated_methods": "CCSD(T) is unrestricted MP2 in the triple-zeta basis, plus the difference between CCSD(T) and MP2 in the double-zeta one, without its highest empty orbitals. For the pair it's the lowest over the configurations that are lowest in r²SCAN, ωB97M-V or MP2. A run with an amplitude over 0.6 has broken down, and isn't counted, for the pair or for an atom. CCSD(T) also needs the same Hartree–Fock determinant in both bases. So under 100 eV it isn't given where a jump in the difference between their MP2 correlation energies suggests otherwise, as at about 0.2% of points. MP2 and CCSD(T) correlate the outer 27 of the 75 electrons, and are given only at distances where a gap still lies between those and the rest. In MP2 tests of four heavy pairs that freeze shallow shells, that raised the repulsion by up to 4% at 20 to 110 eV, and by up to 16% at a few eV.", "formulas": "ZBL, Kr–C and Molière aren't calculations of this pair. They're the general screened Coulomb formulas that simulators of sputtering and implantation use, with the last two on Firsov's screening length, as in SDTrimSP's manual (Mutzke et al., report IPP 2019-02).", "numerical_checks": "A sample of 89 pairs was searched again, about twice as widely. Atoms with open d shells are the hardest to search, and there is one such atom in 39 of those pairs, and two in 14. Of the sample's 1845 distances, the second search was over 0.05 eV lower at 5 (at worst by 0.08 eV, for Mg–La at 2.2 Å, or 4% of its energy of 2.11 eV), and the first at 4 (at worst by 0.12 eV, for Br–Zr at 2 Å, or 7.1% of its energy of -1.67 eV). At 24 test geometries of 12 pairs, a much finer grid, exact integrals on the same density, and dropping fewer nearly dependent functions each moved r²SCAN's repulsion by at most 0.004 eV, and at most 0.7%.", "lab_check": "This sort of pair hasn't been checked against measurements, which we have only for pairs of noble gases. Pairs of noble gases missed our check against 26 curves of 14 pairs, which were fitted to the scattering of fast beams between 1954 and 1974, and mostly come from one review (Leonas, Sov. Phys. Usp. 15, 266 (1973)). At the middles of those curves, from 0.4 to 78 eV, r²SCAN's closest approach is off by a mean 5.4% (the mark was 5%, the signed mean is +3.7% and the worst 13%), CCSD(T)'s by 5.4% and the ZBL formula's by 9.7%. In its changes between pairs, of a mean 0.61 Å, r²SCAN is off by 21% (the mark was a third), with the right sign in 219 of the 222 over 0.1 Å.", "doubts": ["Some of these results are doubtful; see the notes after them."], "free_atoms_in_r²SCAN": {"Ga": {"spin": 1, "highest_filled_level_eV": -3.18}, "Ru": {"spin": 4, "highest_filled_level_eV": -4.29}}, "energies_eV": [{"distance_Å": 0.3, "r²SCAN": 8594.3, "LDA": 8574.3, "PBE0": 8590.0, "ωB97M-V": 8594.4, "Hartree–Fock": 8602.5, "ZBL": 8725.0, "Kr–C": 8473.0, "Molière": 8892.0}, {"distance_Å": 0.35, "r²SCAN": 5767.0, "LDA": 5750.4, "PBE0": 5763.7, "ωB97M-V": 5767.5, "Hartree–Fock": 5774.3, "ZBL": 5870.9, "Kr–C": 5710.6, "Molière": 6255.2}, {"distance_Å": 0.4, "r²SCAN": 3993.6, "LDA": 3979.9, "PBE0": 3990.9, "ωB97M-V": 3994.2, "Hartree–Fock": 3999.0, "ZBL": 4087.2, "Kr–C": 3972.0, "Molière": 4540.5}, {"distance_Å": 0.45, "r²SCAN": 2874.4, "LDA": 2863.0, "PBE0": 2872.8, "ωB97M-V": 2875.6, "Hartree–Fock": 2880.3, "ZBL": 2924.1, "Kr–C": 2833.7, "Molière": 3370.7}, {"distance_Å": 0.5, "r²SCAN": 2097.8, "LDA": 2088.2, "PBE0": 2096.9, "ωB97M-V": 2098.9, "Hartree–Fock": 2105.2, "ZBL": 2139.1, "Kr–C": 2064.7, "Molière": 2544.0}, {"distance_Å": 0.6, "r²SCAN": 1094.6, "LDA": 1088.4, "PBE0": 1094.1, "ωB97M-V": 1095.4, "Hartree–Fock": 1097.8, "ZBL": 1205.9, "Kr–C": 1153.2, "Molière": 1500.6}, {"distance_Å": 0.7, "r²SCAN": 611.4, "LDA": 606.8, "PBE0": 611.3, "ωB97M-V": 612.1, "Hartree–Fock": 614.3, "ZBL": 716.4, "Kr–C": 678.7, "Molière": 914.1}, {"distance_Å": 0.8, "r²SCAN": 364.7, "LDA": 360.9, "PBE0": 364.9, "ωB97M-V": 365.4, "Hartree–Fock": 368.3, "ZBL": 442.5, "Kr–C": 415.4, "Molière": 569.2}, {"distance_Å": 0.9, "r²SCAN": 226.4, "LDA": 223.0, "PBE0": 226.8, "ωB97M-V": 227.1, "Hartree–Fock": 231.0, "MP2": 225.4, "CCSD(T)": 226.8, "ZBL": 281.7, "Kr–C": 261.7, "Molière": 360.2}, {"distance_Å": 1.0, "r²SCAN": 142.6, "LDA": 139.4, "PBE0": 143.0, "ωB97M-V": 143.3, "Hartree–Fock": 147.7, "MP2": 141.7, "CCSD(T)": 143.2, "ZBL": 183.9, "Kr–C": 168.5, "Molière": 230.9}, {"distance_Å": 1.1, "r²SCAN": 90.13, "LDA": 87.17, "PBE0": 90.63, "ωB97M-V": 90.73, "Hartree–Fock": 95.39, "MP2": 89.41, "CCSD(T)": 90.74, "ZBL": 122.6, "Kr–C": 110.3, "Molière": 149.5}, {"distance_Å": 1.2, "r²SCAN": 57.0, "LDA": 54.23, "PBE0": 57.55, "ωB97M-V": 57.58, "Hartree–Fock": 62.34, "MP2": 56.62, "CCSD(T)": 57.67, "ZBL": 83.38, "Kr–C": 73.16, "Molière": 97.59}, {"distance_Å": 1.3, "r²SCAN": 35.68, "LDA": 33.17, "PBE0": 36.16, "ωB97M-V": 36.06, "Hartree–Fock": 40.95, "MP2": 34.65, "CCSD(T)": 36.12, "ZBL": 57.67, "Kr–C": 49.0, "Molière": 64.16}, {"distance_Å": 1.4, "r²SCAN": 22.0, "LDA": 19.7, "PBE0": 22.41, "ωB97M-V": 22.23, "Hartree–Fock": 26.54, "MP2": 20.95, "CCSD(T)": 22.3, "ZBL": 40.52, "Kr–C": 33.08, "Molière": 42.43}, {"distance_Å": 1.5, "r²SCAN": 12.87, "LDA": 10.89, "PBE0": 13.27, "ωB97M-V": 13.06, "Hartree–Fock": 17.16, "MP2": 11.86, "CCSD(T)": 13.06, "ZBL": 28.89, "Kr–C": 22.48, "Molière": 28.21}, {"distance_Å": 1.6, "r²SCAN": 6.881, "LDA": 5.039, "PBE0": 7.255, "ωB97M-V": 7.014, "Hartree–Fock": 11.09, "MP2": 6.102, "CCSD(T)": 7.068, "ZBL": 20.87, "Kr–C": 15.36, "Molière": 18.83}, {"distance_Å": 1.8, "r²SCAN": 0.711, "LDA": -0.915, "PBE0": 1.082, "ωB97M-V": 0.859, "Hartree–Fock": 4.384, "MP2": 0.628, "CCSD(T)": 1.011, "ZBL": 11.28, "Kr–C": 7.265, "Molière": 8.492}, {"distance_Å": 2.0, "r²SCAN": -1.529, "LDA": -2.988, "PBE0": -1.177, "ωB97M-V": -1.275, "Hartree–Fock": 1.59, "MP2": -1.586, "CCSD(T)": -1.289, "ZBL": 6.344, "Kr–C": 3.483, "Molière": 3.877}, {"distance_Å": 2.2, "r²SCAN": -2.256, "LDA": -3.534, "PBE0": -1.957, "ωB97M-V": -1.919, "Hartree–Fock": 0.469, "MP2": -2.857, "CCSD(T)": -2.188, "ZBL": 3.681, "Kr–C": 1.687, "Molière": 1.788}], "closest_approach": {"about": "The turning point of a head-on collision with that energy in the centre-of-mass frame, by interpolating each method's energies.", "values": [{"energy_eV": 1, "distance_Å": {"r²SCAN": 1.784, "LDA": 1.711, "PBE0": 1.805, "ωB97M-V": 1.792, "Hartree–Fock": 2.081, "MP2": 1.778, "CCSD(T)": 1.801, "ZBL": 2.715, "Kr–C": 2.346, "Molière": 2.352}, "formulas'_errors_in_%_of_r²SCAN's_distance": {"ZBL": 52.2, "Kr–C": 31.5, "Molière": 31.8}, "of_the_methods_but_Hartree–Fock": {"spread_in_%_of_r²SCAN's_distance": 5.3, "against_ZBL": "all stop the atoms closer together"}}, {"energy_eV": 3, "distance_Å": {"r²SCAN": 1.701, "LDA": 1.649, "PBE0": 1.714, "ωB97M-V": 1.705, "Hartree–Fock": 1.878, "MP2": 1.69, "CCSD(T)": 1.711, "ZBL": 2.278, "Kr–C": 2.041, "Molière": 2.066}, "formulas'_errors_in_%_of_r²SCAN's_distance": {"ZBL": 33.9, "Kr–C": 20.0, "Molière": 21.4}, "of_the_methods_but_Hartree–Fock": {"spread_in_%_of_r²SCAN's_distance": 3.8, "against_ZBL": "all stop the atoms closer together"}}, {"energy_eV": 10, "distance_Å": {"r²SCAN": 1.542, "LDA": 1.513, "PBE0": 1.549, "ωB97M-V": 1.545, "Hartree–Fock": 1.623, "MP2": 1.527, "CCSD(T)": 1.545, "ZBL": 1.841, "Kr–C": 1.714, "Molière": 1.759}, "formulas'_errors_in_%_of_r²SCAN's_distance": {"ZBL": 19.3, "Kr–C": 11.1, "Molière": 14.0}, "of_the_methods_but_Hartree–Fock": {"spread_in_%_of_r²SCAN's_distance": 2.3, "against_ZBL": "all stop the atoms closer together"}}, {"energy_eV": 30, "distance_Å": {"r²SCAN": 1.337, "LDA": 1.32, "PBE0": 1.34, "ωB97M-V": 1.339, "Hartree–Fock": 1.372, "MP2": 1.329, "CCSD(T)": 1.339, "ZBL": 1.489, "Kr–C": 1.425, "Molière": 1.485}, "formulas'_errors_in_%_of_r²SCAN's_distance": {"ZBL": 11.4, "Kr–C": 6.6, "Molière": 11.1}, "of_the_methods_but_Hartree–Fock": {"spread_in_%_of_r²SCAN's_distance": 1.5, "against_ZBL": "all stop the atoms closer together"}}, {"energy_eV": 100, "distance_Å": {"r²SCAN": 1.077, "LDA": 1.071, "PBE0": 1.078, "ωB97M-V": 1.079, "Hartree–Fock": 1.089, "MP2": 1.076, "CCSD(T)": 1.079, "ZBL": 1.152, "Kr–C": 1.124, "Molière": 1.194}, "formulas'_errors_in_%_of_r²SCAN's_distance": {"ZBL": 7.0, "Kr–C": 4.3, "Molière": 10.9}, "of_the_methods_but_Hartree–Fock": {"spread_in_%_of_r²SCAN's_distance": 0.7, "against_ZBL": "all stop the atoms closer together"}}, {"energy_eV": 300, "distance_Å": {"r²SCAN": 0.84, "LDA": 0.838, "PBE0": 0.84, "ωB97M-V": 0.841, "Hartree–Fock": 0.843, "ZBL": 0.886, "Kr–C": 0.87, "Molière": 0.941}, "formulas'_errors_in_%_of_r²SCAN's_distance": {"ZBL": 5.4, "Kr–C": 3.5, "Molière": 12.0}, "of_the_methods_but_Hartree–Fock": {"spread_in_%_of_r²SCAN's_distance": 0.4, "against_ZBL": "all stop the atoms closer together"}}, {"energy_eV": 1000, "distance_Å": {"r²SCAN": 0.615, "LDA": 0.614, "PBE0": 0.615, "ωB97M-V": 0.615, "Hartree–Fock": 0.615, "ZBL": 0.635, "Kr–C": 0.626, "Molière": 0.681}, "formulas'_errors_in_%_of_r²SCAN's_distance": {"ZBL": 3.3, "Kr–C": 1.8, "Molière": 10.8}, "of_the_methods_but_Hartree–Fock": {"spread_in_%_of_r²SCAN's_distance": 0.2, "against_ZBL": "all stop the atoms closer together"}}, {"energy_eV": 3000, "distance_Å": {"r²SCAN": 0.4433, "LDA": 0.4427, "PBE0": 0.4432, "ωB97M-V": 0.4434, "Hartree–Fock": 0.4436, "ZBL": 0.446, "Kr–C": 0.4413, "Molière": 0.4704}, "formulas'_errors_in_%_of_r²SCAN's_distance": {"ZBL": 0.6, "Kr–C": -0.5, "Molière": 6.1}, "of_the_methods_but_Hartree–Fock": {"spread_in_%_of_r²SCAN's_distance": 0.1, "against_ZBL": "all stop the atoms closer together"}}]}, "momentum_transfer_cross_section": {"about": "The classical scattering integral of 1 − cos θ over the impact area, at that energy in the centre-of-mass frame, by our own quadrature. A calculated curve counts only where it's positive, so the pair's attraction is left out. The nuclear stopping is the energy that the moving atom loses to one at rest, integrated over the impact area, and so is that area times half its loss in a head-on collision. It's for the elements' mean masses, and leaves out electronic stopping.", "values": [{"energy_eV": 100, "area_Å²": {"r²SCAN": 4.22, "LDA": 4.16, "PBE0": 4.23, "ωB97M-V": 4.23, "Hartree–Fock": 4.32, "MP2": 4.2, "CCSD(T)": 4.23, "ZBL": 4.87, "Kr–C": 4.59, "Molière": 5.12}, "formulas'_errors_in_%_of_r²SCAN's_area": {"ZBL": 15.3, "Kr–C": 8.9, "Molière": 21.2}, "nuclear_stopping": {"Ga on Ru": {"energy_in_the_laboratory_eV": 169, "eV_Å²": {"r²SCAN": 345.0, "ZBL": 397.0}}, "Ru on Ga": {"energy_in_the_laboratory_eV": 245, "eV_Å²": {"r²SCAN": 499.0, "ZBL": 576.0}}}}, {"energy_eV": 300, "area_Å²": {"r²SCAN": 2.66, "LDA": 2.64, "PBE0": 2.66, "ωB97M-V": 2.66, "Hartree–Fock": 2.68, "ZBL": 2.95, "Kr–C": 2.84, "Molière": 3.28}, "formulas'_errors_in_%_of_r²SCAN's_area": {"ZBL": 10.9, "Kr–C": 6.8, "Molière": 23.4}, "nuclear_stopping": {"Ga on Ru": {"energy_in_the_laboratory_eV": 507, "eV_Å²": {"r²SCAN": 651.0, "ZBL": 722.0}}, "Ru on Ga": {"energy_in_the_laboratory_eV": 735, "eV_Å²": {"r²SCAN": 943.0, "ZBL": 1050.0}}}}, {"energy_eV": 1000, "area_Å²": {"r²SCAN": 1.45, "LDA": 1.45, "PBE0": 1.45, "ωB97M-V": 1.45, "Hartree–Fock": 1.45, "ZBL": 1.57, "Kr–C": 1.53, "Molière": 1.81}, "formulas'_errors_in_%_of_r²SCAN's_area": {"ZBL": 8.5, "Kr–C": 5.4, "Molière": 25.0}, "nuclear_stopping": {"Ga on Ru": {"energy_in_the_laboratory_eV": 1690, "eV_Å²": {"r²SCAN": 1180.0, "ZBL": 1290.0}}, "Ru on Ga": {"energy_in_the_laboratory_eV": 2450, "eV_Å²": {"r²SCAN": 1720.0, "ZBL": 1860.0}}}}, {"energy_eV": 3000, "area_Å²": {"r²SCAN": 0.791, "LDA": 0.789, "PBE0": 0.79, "ωB97M-V": 0.791, "Hartree–Fock": 0.791, "ZBL": 0.811, "Kr–C": 0.792, "Molière": 0.925}, "formulas'_errors_in_%_of_r²SCAN's_area": {"ZBL": 2.6, "Kr–C": 0.2, "Molière": 17.0}, "nuclear_stopping": {"Ga on Ru": {"energy_in_the_laboratory_eV": 5070, "eV_Å²": {"r²SCAN": 1940.0, "ZBL": 1990.0}}, "Ru on Ga": {"energy_in_the_laboratory_eV": 7349, "eV_Å²": {"r²SCAN": 2810.0, "ZBL": 2880.0}}}}]}, "electronic_states": {"about": "In r²SCAN. The screening is the energy as a share of the bare nuclei's repulsion. The spin is the excess of electrons with one spin over those with the other, or 2S. Where S² is well over S(S + 1), the determinant mixes several spin states, and its spin needn't be the true ground state's. Other methods' spins are given where their lowest configuration's differs. A dipole is positive if the second atom's end is. The next configuration's energy is over the lowest's, and is given only where one that was run lies within 1 eV. It has to differ in its numbers of σ, π, δ or φ electrons, or of doubly filled orbitals.", "values": [{"distance_Å": 0.3, "screening": 0.131, "electrons": "30 σ, 32 π, 12 δ, 1 φ", "spin": 1, "S²": 0.75, "highest_filled_level_eV": -4.34, "dipole_D": -2.25, "starts_tried": 7}, {"distance_Å": 0.35, "screening": 0.103, "electrons": "29 σ, 34 π, 12 δ", "spin": 3, "S²": 3.76, "highest_filled_level_eV": -5.16, "dipole_D": -0.4, "starts_tried": 12}, {"distance_Å": 0.4, "screening": 0.0813, "electrons": "29 σ, 34 π, 12 δ", "spin": 3, "S²": 3.76, "highest_filled_level_eV": -5.72, "dipole_D": 0.04, "starts_tried": 13}, {"distance_Å": 0.45, "screening": 0.0659, "electrons": "29 σ, 34 π, 12 δ", "spin": 3, "S²": 3.76, "highest_filled_level_eV": -4.97, "dipole_D": 0.27, "spin_in_other_methods": {"LDA": 1}, "next_configuration_eV": 0.41, "starts_tried": 12}, {"distance_Å": 0.5, "screening": 0.0534, "electrons": "31 σ, 32 π, 12 δ", "spin": 1, "S²": 0.75, "highest_filled_level_eV": -4.26, "dipole_D": 0.86, "starts_tried": 7}, {"distance_Å": 0.6, "screening": 0.0334, "electrons": "31 σ, 32 π, 12 δ", "spin": 1, "S²": 0.75, "highest_filled_level_eV": -4.33, "dipole_D": 0.7, "starts_tried": 7}, {"distance_Å": 0.7, "screening": 0.0218, "electrons": "31 σ, 32 π, 12 δ", "spin": 1, "S²": 0.75, "highest_filled_level_eV": -4.41, "dipole_D": 0.89, "starts_tried": 6}, {"distance_Å": 0.8, "screening": 0.0149, "electrons": "31 σ, 32 π, 12 δ", "spin": 1, "S²": 0.75, "highest_filled_level_eV": -4.43, "dipole_D": 0.94, "starts_tried": 6}, {"distance_Å": 0.9, "screening": 0.0104, "electrons": "31 σ, 32 π, 12 δ", "spin": 1, "S²": 0.76, "highest_filled_level_eV": -4.32, "dipole_D": 0.7, "starts_tried": 6}, {"distance_Å": 1.0, "screening": 0.00726, "electrons": "31 σ, 32 π, 12 δ", "spin": 1, "S²": 0.76, "highest_filled_level_eV": -4.19, "dipole_D": 0.39, "starts_tried": 6}, {"distance_Å": 1.1, "screening": 0.00505, "electrons": "31 σ, 32 π, 12 δ", "spin": 1, "S²": 0.76, "highest_filled_level_eV": -4.12, "dipole_D": 0.35, "starts_tried": 6}, {"distance_Å": 1.2, "screening": 0.00348, "electrons": "31 σ, 32 π, 12 δ", "spin": 1, "S²": 0.75, "highest_filled_level_eV": -3.99, "dipole_D": 1.26, "starts_tried": 14}, {"distance_Å": 1.3, "screening": 0.00236, "electrons": "31 σ, 32 π, 12 δ", "spin": 1, "S²": 0.75, "highest_filled_level_eV": -4.02, "dipole_D": 1.94, "starts_tried": 14}, {"distance_Å": 1.4, "screening": 0.00157, "electrons": "31 σ, 32 π, 12 δ", "spin": 1, "S²": 0.75, "highest_filled_level_eV": -3.56, "dipole_D": 1.73, "spin_in_other_methods": {"Hartree–Fock": 3}, "next_configuration_eV": 0.25, "starts_tried": 18}, {"distance_Å": 1.5, "screening": 0.000983, "electrons": "32 σ, 32 π, 11 δ", "spin": 1, "S²": 0.87, "highest_filled_level_eV": -3.82, "dipole_D": 1.43, "spin_in_other_methods": {"Hartree–Fock": 3}, "next_configuration_eV": 0.4, "starts_tried": 14}, {"distance_Å": 1.6, "screening": 0.000561, "electrons": "32 σ, 32 π, 11 δ", "spin": 1, "S²": 0.94, "highest_filled_level_eV": -4.02, "dipole_D": 1.42, "spin_in_other_methods": {"Hartree–Fock": 3}, "next_configuration_eV": 0.47, "starts_tried": 15}, {"distance_Å": 1.8, "screening": 6.51e-05, "electrons": "32 σ, 32 π, 11 δ", "spin": 1, "S²": 1.11, "highest_filled_level_eV": -3.9, "dipole_D": 1.49, "spin_in_other_methods": {"Hartree–Fock": 3, "MP2": 3}, "next_configuration_eV": 0.29, "starts_tried": 19}, {"distance_Å": 2.0, "screening": -0.000156, "electrons": "32 σ, 32 π, 11 δ", "spin": 1, "S²": 1.31, "highest_filled_level_eV": -3.87, "dipole_D": 1.51, "spin_in_other_methods": {"PBE0": 3, "Hartree–Fock": 3, "MP2": 3, "CCSD(T)": 3}, "next_configuration_eV": 0.08, "starts_tried": 18}, {"distance_Å": 2.2, "screening": -0.000253, "electrons": "33 σ, 32 π, 10 δ", "spin": 3, "S²": 3.84, "highest_filled_level_eV": -4.31, "dipole_D": 0.95, "next_configuration_eV": 0.09, "starts_tried": 20}]}, "convergence_with_the_basis": [{"distance_Å": 0.45, "r²SCAN_eV": {"double_zeta": 2917.8, "triple_zeta": 2874.4, "quadruple_zeta": 2869.5}, "triple_over_quadruple_in_%": 0.2}, {"distance_Å": 0.8, "r²SCAN_eV": {"double_zeta": 368.2, "triple_zeta": 364.7, "quadruple_zeta": 363.5}, "triple_over_quadruple_in_%": 0.3}, {"distance_Å": 1.3, "r²SCAN_eV": {"double_zeta": 36.15, "triple_zeta": 35.68, "quadruple_zeta": 35.53}, "triple_over_quadruple_in_%": 0.4}, {"distance_Å": 1.6, "r²SCAN_eV": {"double_zeta": 6.955, "triple_zeta": 6.881, "quadruple_zeta": 6.856}, "triple_over_quadruple_in_%": 0.4}], "against_VASP": {"about": "How close VASP's PAW files can come. These are other runs than those above: r²SCAN without spin and with Fermi smearing of 0.3 eV, for the pair and its atoms, so that both codes treat spin and occupations alike. The values are free energies. VASP had its PBE-made files, a cubic box of 11 Å and the stated cutoff. Its error is against PySCF with all electrons, and includes those of its frozen cores, its overlapping spheres, its cutoff and its box, and that of PySCF's basis. The box's reached 3.5% in tests with Cs, at 3 eV. VASP's error is given as a percentage only where the all-electron repulsion is over 3 eV. A null is a run that didn't converge or finish, as VASP's may not where its spheres overlap far.", "values": [{"distance_Å": 1.0, "all_electrons_eV": 141.4, "VASP_eV": {"Ga and Ru at 400 eV": 54.71, "Ga_d and Ru_pv at 400 eV": 114.6, "Ga_sv_GW and Ru_sv_GW at 900 eV": 169.1}, "error_in_%": {"Ga and Ru at 400 eV": -61.3, "Ga_d and Ru_pv at 400 eV": -19.0, "Ga_sv_GW and Ru_sv_GW at 900 eV": 19.6}}, {"distance_Å": 1.1, "all_electrons_eV": 88.93, "VASP_eV": {"Ga and Ru at 400 eV": 37.5, "Ga_d and Ru_pv at 400 eV": 66.23, "Ga_sv_GW and Ru_sv_GW at 900 eV": 97.57}, "error_in_%": {"Ga and Ru at 400 eV": -57.8, "Ga_d and Ru_pv at 400 eV": -25.5, "Ga_sv_GW and Ru_sv_GW at 900 eV": 9.7}}, {"distance_Å": 1.2, "all_electrons_eV": 55.76, "VASP_eV": {"Ga and Ru at 400 eV": 25.07, "Ga_d and Ru_pv at 400 eV": 38.93, "Ga_sv_GW and Ru_sv_GW at 900 eV": 58.04}, "error_in_%": {"Ga and Ru at 400 eV": -55.0, "Ga_d and Ru_pv at 400 eV": -30.2, "Ga_sv_GW and Ru_sv_GW at 900 eV": 4.1}}, {"distance_Å": 1.3, "all_electrons_eV": 34.5, "VASP_eV": {"Ga and Ru at 400 eV": 16.08, "Ga_d and Ru_pv at 400 eV": 23.63, "Ga_sv_GW and Ru_sv_GW at 900 eV": 35.05}, "error_in_%": {"Ga and Ru at 400 eV": -53.4, "Ga_d and Ru_pv at 400 eV": -31.5, "Ga_sv_GW and Ru_sv_GW at 900 eV": 1.6}}, {"distance_Å": 1.4, "all_electrons_eV": 20.69, "VASP_eV": {"Ga and Ru at 400 eV": 9.816, "Ga_d and Ru_pv at 400 eV": 14.71, "Ga_sv_GW and Ru_sv_GW at 900 eV": 20.85}, "error_in_%": {"Ga and Ru at 400 eV": -52.5, "Ga_d and Ru_pv at 400 eV": -28.9, "Ga_sv_GW and Ru_sv_GW at 900 eV": 0.8}}, {"distance_Å": 1.5, "all_electrons_eV": 11.63, "VASP_eV": {"Ga and Ru at 400 eV": 5.451, "Ga_d and Ru_pv at 400 eV": 9.023, "Ga_sv_GW and Ru_sv_GW at 900 eV": 11.72}, "error_in_%": {"Ga and Ru at 400 eV": -53.1, "Ga_d and Ru_pv at 400 eV": -22.4, "Ga_sv_GW and Ru_sv_GW at 900 eV": 0.8}}, {"distance_Å": 1.6, "all_electrons_eV": 5.749, "VASP_eV": {"Ga and Ru at 400 eV": 2.372, "Ga_d and Ru_pv at 400 eV": 5.003, "Ga_sv_GW and Ru_sv_GW at 900 eV": 5.815}, "error_in_%": {"Ga and Ru at 400 eV": -58.8, "Ga_d and Ru_pv at 400 eV": -13.0, "Ga_sv_GW and Ru_sv_GW at 900 eV": 1.1}}, {"distance_Å": 1.8, "all_electrons_eV": -0.356, "VASP_eV": {"Ga and Ru at 400 eV": -1.279, "Ga_d and Ru_pv at 400 eV": -0.159, "Ga_sv_GW and Ru_sv_GW at 900 eV": -0.333}}, {"distance_Å": 2.0, "all_electrons_eV": -2.577, "VASP_eV": {"Ga and Ru at 400 eV": -2.823, "Ga_d and Ru_pv at 400 eV": -2.493, "Ga_sv_GW and Ru_sv_GW at 900 eV": -2.568}}, {"distance_Å": 2.2, "all_electrons_eV": -3.134, "VASP_eV": {"Ga and Ru at 400 eV": -3.212, "Ga_d and Ru_pv at 400 eV": -3.108, "Ga_sv_GW and Ru_sv_GW at 900 eV": -3.127}}]}, "notes_on_the_results": {"doubts": ["At 1.2 Å a coupled-cluster amplitude is over 0.25, so one determinant describes the pair poorly, and MP2 and CCSD(T) are less sure there."]}, "run_times": ["a free atom's levels in PySCF, in r²SCAN and then Hartree–Fock, to choose its frozen core, 2 runs (1 atoms): 3 to 31 s each on 16 vCPUs (AMD EPYC).", "all-electron runs of a free atom in PySCF: a search of its configurations in r²SCAN, and then LDA, PBE0, ωB97M-V, Hartree–Fock, MP2 and CCSD(T), 2 runs (1 atoms): 23 to 635 s each on 16 vCPUs (AMD EPYC).", "all-electron runs of the pair at each distance in PySCF: a search of its configurations in r²SCAN, and then LDA, PBE0, ωB97M-V, Hartree–Fock, MP2 and CCSD(T) (2 atoms): 4,364 s on 32 vCPUs (Intel Xeon).", "a search of the pair's configurations, in all-electron Hartree–Fock in PySCF (2 atoms): 3,193 s on 16 vCPUs (Intel Xeon).", "all-electron runs of a free atom in PySCF, from each high-spin filling of its s and d orbitals: r²SCAN, LDA, PBE0, ωB97M-V, Hartree–Fock, MP2 and CCSD(T) (1 atoms): 484 s on 16 vCPUs (AMD EPYC).", "all-electron r²SCAN single points without spin in PySCF, of the pair and its atoms (2 atoms): 176 s on 16 vCPUs (AMD EPYC)."]}